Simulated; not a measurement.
{"formula": "LaRh5Sb2", "space_group": "Immm", "property": "optical response and colour of a metal", "method": {"name": "r²SCAN", "program": "dft", "known_error": "In our tests on 21 metals, its reflectance near 633 nm missed the measured one by 4 percentage points in the median, but by 19 to 28 in copper, TiN and AuAl₂, and in an earlier test by 38 in VN."}, "notes": ["The spectrum is that of independent particles, without local fields or spin–orbit coupling. The free electrons' damping isn't calculated, but taken as 0.1 eV. The transitions between bands are smeared by 0.1 eV, and their lifetimes, which would smooth peaks and dips, are left out.", "A reflectance is a flat surface's at normal incidence, and the colour is that of its mirror reflection in daylight. They and ε are means over polarisations. The film is free-standing and has that mean ε, and the sunlight is AM1.5G. The sphere is far smaller than the wavelength, and a value for a range is a mean over photon energy.", "r²SCAN misplaces the f levels of La, so the transitions from or to them are unreliable.", "The lowest plasmon is taken as the first energy at which ε₁ rises through zero with an ε₂ under 2, or under 5 if that zero is sharp. The strongest peak of energy loss can lie far higher. Over 8 eV ε₁ often grazes zero, so the plasmon can be many eV wide, and another zero could have counted. Its energy hasn't been tested against measurement."], "values": {"unscreened_plasma_energy_of_free_electrons_eV": 3.58, "least_unscreened_plasma_energy_over_polarisations_eV": 3.23, "polarisation_of_plasmon_and_onset": "along a", "lowest_plasmon_eV": 13.77, "interband_onset_eV": null, "reflectance_percent": {"450 nm": 52, "550 nm": 60, "633 nm": 61, "650 nm": 60}, "permittivity_at_633_nm": {"ε1": -4.4, "ε2": 26}, "interband_ε2": {"0.5 eV": 65, "0.75 eV": 38, "1 eV": 34, "1.25 eV": 38, "1.5 eV": 32, "2 eV": 25, "3 eV": 12, "5 eV": 6.8}, "plasmonic_quality_−ε1/ε2_at_633_nm": 0.17, "colour_CIELAB": {"L*": 82, "a*": 0, "b*": 7, "C*": 7}, "sunlight_absorbed_by_an_opaque_piece_percent": 40, "daylight_through_a_10_nm_film_percent": 22, "width_of_hyperbolic_range_eV": 0.0, "absorption_of_a_small_sphere_in_water_um2_per_um3": {"400 to 700 nm": 17, "700 to 1350 nm": 4.3}, "mean_interband_ε2_from_800_to_2500_nm": 39}, "structure": {"cell": {"a": 4.001, "b": 7.166, "c": 10.412}, "sites": [["La", "2a", 0, 0, 0], ["Rh", "2d", 0.5, 0, 0.5], ["Rh", "8l", 0, 0.1933, 0.365], ["Sb", "4j", 0.5, 0, 0.2569]], "relaxed_in": "r²SCAN", "starting_structure": "a calculated one from the Alexandria database"}, "ground_state": {"method": "r²SCAN", "program": "dft", "energy_above_hull_meV_per_atom": 73, "magnetic_order": "none"}, "notes_on_the_results": {"notes": ["The free electrons' plasma energy is 3.58 eV (4.1 along a, 3.3 along b and 3.2 along c). The plasmon is given for light polarised along a, where the crystal conducts best. That polarisation's ε₁ first rises through zero at 0.93 eV, but with an ε₂ of 24 that is too damped to count as a plasmon. The lowest zero that is sharp, or has little loss, is the plasmon at 13.77 eV.", "For light polarised along a, the ε₂ of the transitions between bands is already over 1 at 0.3 eV, the lowest energy that is looked at, so no onset is given. A clear window, in which it stays under 1 just above the plasmon, is looked for only where the plasmon lies under 5 eV.", "At 633 nm, depending on the polarisation, it reflects 57% along a, 65% along b and 61% along c, a contrast of 8 points.", "The absorption of a small sphere of it in water has no strong, clear peak between 0.5 and 5 eV, but rises to 64 μm² per μm³ by 5 eV. The sphere's plasmon needs ε₁ near −3.5 and a small ε₂.", "From 7.01 eV to 8 eV, the highest that is looked at, ε₁ is negative for one polarisation and positive for another, and that is the widest of several such stretches. But to count as hyperbolic it has to be larger in size than ε₂ in both, and no such range is 0.05 eV wide. Within that stretch it comes nearest at 7.80 eV, where ε is 0.38 + 3.6i along a, −1.0 + 4.2i along b and 0.80 + 4.8i along c."]}, "run_times": {"this_property": ["r²SCAN single point with independent-particle optics (8 atoms, 432 k-points, 216-point k-mesh for the optics, 145 bands, k·p interpolation between the k-points): 96 s on 4 vCPUs (AMD EPYC)."]}}